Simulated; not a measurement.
{"formula": "Ba8AsP3I4", "space_group": "R-3m", "property": "electric field gradients and quadrupole couplings", "method": {"name": "r²SCAN+rVV10", "program": "dft", "known_error": "In our tests on 74 crystals, 83 quadrupole couplings of various elements lay typically 10% from the measured ones, and within 25% four times in five, though small ones can be far off."}, "notes": ["The gradients are for atoms at rest. Vzz is the tensor's principal value of largest size. A coupling is the size of eQVzz/h, for the isotope's tabulated quadrupole moment Q (Stone, IAEA, INDC(NDS)-0833, 2021). A site's number counts its element's sites in the structure's order.", "Spin–orbit coupling is left out, which can move the gradients at and beside I. In our tests it moved some heavy elements' by next to nothing, and Bi's in Bi₂Se₃ by over half.", "The remaining notes are on the crystal's structure and ground state.", "The gap in r²SCAN+rVV10 is typically 20 to 30% too narrow, by our tests."], "caution": "Some of these results are doubtful; see the notes after them.", "values": {"sites": {"Ba1": {"Vzz_1e21_V_per_m2": 3.51, "asymmetry": 0.0, "isotope": "137Ba", "quadrupole_coupling_size_MHz": 20.0, "highest_NQR_line_MHz": 10.0}, "Ba2": {"Vzz_1e21_V_per_m2": 3.31, "asymmetry": 0.19, "isotope": "137Ba", "quadrupole_coupling_size_MHz": 18.9, "highest_NQR_line_MHz": 9.51}, "As": {"Vzz_1e21_V_per_m2": 3.11, "asymmetry": 0.0, "isotope": "75As", "quadrupole_coupling_size_MHz": 23.4, "highest_NQR_line_MHz": 11.7}, "P": {"Vzz_1e21_V_per_m2": 1.22, "asymmetry": 0.14}, "I1": {"Vzz_1e21_V_per_m2": 1.44, "asymmetry": 0.0, "Vzz_axis": "along c", "isotope": "127I", "quadrupole_coupling_size_MHz": 24.0, "highest_NQR_line_MHz": 7.2}, "I2": {"Vzz_1e21_V_per_m2": 0.96, "asymmetry": 0.93, "Vzz_axis": "at 38° to its shortest bond (to Ba)", "isotope": "127I", "quadrupole_coupling_size_MHz": 16.0, "highest_NQR_line_MHz": 4.28}}}, "structure": {"cell": {"a": 9.498, "c": 24.726}, "sites": [["Ba", "6c", 0, 0, 0.2664], ["Ba", "18h", 0.165, 0.835, 0.5992], ["As", "3a", 0, 0, 0], ["P", "9e", 0.5, 0, 0], ["I", "3b", 0, 0, 0.5], ["I", "9d", 0.5, 0, 0.5]], "relaxed_in": "r²SCAN+rVV10", "starting_structure": "a calculated one from the Alexandria database"}, "ground_state": {"method": "r²SCAN+rVV10", "program": "dft", "energy_above_hull_meV_per_atom": 1, "magnetic_order": "none"}, "notes_on_the_results": {"notes": ["By Löwdin's projections, I1's p orbital along the axis of Vzz holds 1.76 electrons, and the two across it 1.79 each on average; I2's p orbital along the axis of Vzz holds 1.76 electrons, and the two across it 1.79 each on average. These counts move charge from anions to cations, so they compare only between sites with like neighbours, and to about 0.03 electron. In our tests an imbalance of under 0.2 electron followed the gradient poorly.", "Where the asymmetry is near 1, Vzz's sign and axis say little."]}, "run_times": {"this_property": ["r²SCAN+rVV10 single point with electric field gradients (16 atoms, 4×4×4 k-mesh): 64 s on 4 vCPUs (Intel Xeon).", "r²SCAN+rVV10 single point (16 atoms, 4×4×4 k-mesh): 32 s on 4 vCPUs (AMD EPYC).", "Together these used 6.4 vCPU-minutes."]}}